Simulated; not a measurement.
{"formula": "HfPdGa2", "space_group": "Pnma", "property": "Bader charges", "method": {"name": "r²SCAN, with Bader's analysis of the density", "program": "our DFT code", "known_error": "In our tests on over 100 crystals, our DFT code's and VASP's mean charges of an element differed by 0.01 e in the median, and by about 0.3 e at most, in perchlorates, where our DFT code's match a calculation with all the electrons."}, "notes": ["Sites are numbered by element in the order of the structure's list, and are given only where an element's atoms differ by 0.05 e or more.", "A Bader charge is not an oxidation state: in a salt it's usually smaller, and in an alloy it also counts how the atoms share the space.", "Our own script averages the atoms' charges, and gives any maximum of the density on a bond between two like atoms of a non-metal or metalloid to those atoms.", "Electrons between the atoms, as in an electride, count as an atom's unless the density has a maximum there.", "The values leave out spin–orbit coupling."], "values": {"mean_charges_e": {"Hf": 1.58, "Pd": -0.95, "Ga": -0.31}, "charges_of_unlike_sites_e": {"Ga1": -0.48, "Ga2": -0.14}, "mean_basin_volumes_Å3": {"Hf": 14.8, "Pd": 18.8, "Ga": 15.9}}, "structure": {"cell": {"a": 6.555, "b": 4.067, "c": 9.831}, "sites": [["Hf", "4c", 0.2469, 0.25, 0.1803], ["Pd", "4c", 0.4318, 0.25, 0.9052], ["Ga", "4c", 0.0528, 0.25, 0.8377], ["Ga", "4c", 0.2837, 0.25, 0.4693]], "relaxed_in": "r²SCAN", "starting_structure": "a calculated one from the Alexandria database"}, "ground_state": {"method": "r²SCAN", "program": "our DFT code", "energy_above_hull_meV_per_atom": 0, "magnetic_order": "none"}, "run_times": {"this_property": ["Our DFT code, r²SCAN single point with Bader charges (16 atoms, 336 k-points): 34 s on 16 vCPUs (Intel Xeon)."]}}